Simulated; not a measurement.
{"material": "amorphous Hf₃₈Al₃₄Si₂₈ oxynitride with 12% N", "family": "amorphous high-κ oxides", "design": {"base": "Hf", "second": "Si", "second_percent": 28, "third": "Al", "third_percent": 34, "fourth": null, "fourth_percent": 0, "nitrogen": 12}, "nominal_atomic_percent": {"Al": 12.47, "Hf": 13.94, "N": 7.6, "O": 55.72, "Si": 10.27}, "method": "One cell of this glass, which learned potentials quenched from the melt and DFT then relaxed. One cell's values scatter about the glass's. Springs kept the hot anions from pairing. So fast a quench leaves more disorder than a real glass has, and the composition may really crystallise or unmix. VASP then calculated the cells in r²SCAN+rVV10 at one k-point, without spin. A cell counts as relaxed if no force is over 0.15 eV/Å. A learned potential proposes how the ions follow a strain or a field, and directions in which it slides are pinned. That can leave one cell's modulus a fifth too high. The moduli are Voigt's averages, an upper bound. Neighbours are counted within 1.32 times the cation's usual distance to its three nearest anions, and their means are over the cations. The mean bond length averages each kind of bond's median. The formation energy is from the elements' crystals and molecules, whose runs had their own cutoff and k-meshes, with no correction. The electrons' responses are plain r²SCAN's. The spectrum is of independent electrons on a finer mesh, with the empty bands raised by HSE06's shift. Tauc's line is fitted where α is 30,000 to 200,000 per cm, and no gap is given where it ends well below the cells' lowest transitions. The index is at 633 nm, from ε∞ in a finite field, with that spectrum's dispersion.", "check_against_measurements": {"summary": "Against measurements on dense films and bulk glasses of oxides and oxynitrides, this method's mean error, and its root-mean-square error in a change, were: density 1% low and 5% (45 cases); Young's modulus 18% low and 21% (29 cases); index 1% high and 3% (34 cases); dielectric constant κ 3% low and 37% (76 cases); Tauc gap 13% low and 23% (31 cases, and 1 with no value). Over amorphous materials of all sorts, they were 1% high and 2% for 50 bond lengths, and 1% high and 13% for 53 coordination numbers. No formation energy or thermal conductivity was compared.", "properties": {"density": {"bar": "met", "least_change_taken_as_resolved": "12%"}, "Young's modulus": {"bar": "missed, with an error in a change of 21% (23% among films), against a bar of 11% and 64% for predicting no change", "least_change_taken_as_resolved": "26%"}, "refractive index": {"bar": "missed, with an error in a change of 4.1% among films, against a bar of 3.5% and 19% for predicting no change", "least_change_taken_as_resolved": "7%"}, "dielectric constant κ": {"bar": "missed, with an error in a change of 37% (45% among films), against a bar of 15% and 90% for predicting no change", "least_change_taken_as_resolved": "57%"}, "Tauc gap": {"bar": "missed, with an error in a change of 23%, against a bar of 9% and 39% for predicting no change", "least_change_taken_as_resolved": "26%"}, "mean bond length": {"bar": "missed, with an error in a change of 2.7% among films, against a bar of 2% and 22% for predicting no change", "least_change_taken_as_resolved": "4%"}, "mean coordination number": {"bar": "missed, with an error in a change of 13% (15% among films), against a bar of 10% and 69% for predicting no change", "least_change_taken_as_resolved": "17%"}}}, "atoms_in_the_cell": {"Al": 13, "Hf": 13, "N": 7, "O": 55, "Si": 10}, "density_g_per_cm3": 5.779, "youngs_modulus_gpa": 124.596, "mean_coordination": 5.083, "mean_bond_length_angstrom": 1.926, "formation_energy_ev_per_atom": -3.08, "bulk_modulus_gpa": 119.681, "shear_modulus_gpa": 46.964, "failures": [], "structure_from_the_learned_potential": {"cubic_cell_side_angstrom": 10.432, "positions_angstrom": {"Al": [[2.228, 5.081, 5.851], [7.555, 4.306, 7.209], [2.625, 0.057, 9.004], [3.776, 7.839, 10.27], [6.045, 2.065, 9.865], [5.232, 5.669, 6.014], [8.215, 1.791, 5.429], [9.103, 6.956, 2.631], [10.198, 8.742, 4.229], [9.089, 7.189, 6.055], [5.054, 0.577, 7.111], [7.42, 9.54, 6.845], [0.183, 8.853, 8.959]], "Hf": [[2.78, 2.653, 10.244], [0.116, 0.295, 6.558], [4.49, 10.385, 1.619], [0.197, 4.035, 7.725], [9.91, 1.802, 9.939], [5.916, 8.289, 4.623], [8.277, 10.28, 2.564], [0.992, 9.8, 1.42], [4.042, 3.231, 7.277], [3.514, 3.665, 3.433], [6.823, 7.356, 0.514], [0.495, 4.33, 1.503], [3.257, 0.622, 4.402]], "N": [[6.408, 3.848, 10.238], [8.926, 5.59, 7.058], [5.754, 4.788, 7.61], [4.596, 1.973, 3.252], [3.903, 4.467, 5.428], [8.065, 5.997, 9.852], [6.246, 6.142, 4.566]], "O": [[2.469, 3.421, 1.627], [3.16, 9.571, 0.069], [2.951, 1.744, 8.414], [0.625, 4.353, 5.546], [10.181, 8.702, 6.045], [9.374, 7.841, 8.297], [7.151, 8.697, 3.133], [7.563, 8.073, 5.97], [10.124, 6.026, 1.639], [2.601, 0.273, 2.394], [6.507, 0.986, 1.781], [8.428, 0.494, 6.613], [8.575, 3.596, 8.661], [7.363, 6.207, 2.136], [9.786, 0.655, 1.31], [3.745, 7.332, 3.827], [4.901, 7.377, 6.535], [9.461, 7.029, 4.321], [2.202, 4.233, 7.44], [1.941, 6.762, 5.765], [1.474, 8.559, 3.727], [4.103, 1.583, 6.027], [2.044, 2.578, 4.268], [7.398, 3.17, 5.97], [7.646, 1.222, 9.889], [9.964, 2.119, 5.392], [3.002, 6.987, 1.16], [0.214, 5.593, 8.992], [2.185, 5.38, 3.108], [6.944, 9.429, 8.524], [3.961, 4.074, 9.362], [3.164, 8.946, 5.827], [1.409, 0.901, 10.315], [7.862, 9.117, 0.484], [5.223, 8.564, 0.836], [9.477, 10.255, 9.116], [3.215, 7.558, 8.571], [4.716, 5.336, 2.467], [10.291, 3.417, 3.11], [1.533, 0.384, 5.302], [0.08, 1.976, 7.957], [4.513, 1.534, 0.247], [9.439, 10.335, 4.159], [4.101, 9.804, 7.979], [7.411, 1.391, 3.922], [5.602, 1.888, 8.14], [9.073, 3.511, 0.685], [0.759, 8.475, 0.069], [5.941, 9.983, 6.01], [6.637, 3.721, 2.968], [5.25, 6.412, 9.968], [4.662, 9.718, 3.61], [0.862, 3.399, 9.998], [9.729, 8.649, 2.374], [1.335, 9.767, 8.006]], "Si": [[7.926, 10.075, 9.604], [8.032, 4.291, 10.113], [3.353, 6.35, 2.55], [2.485, 7.883, 4.774], [5.397, 4.897, 9.311], [9.222, 6.277, 8.633], [6.247, 2.106, 3.007], [3.79, 8.32, 7.284], [6.309, 5.318, 3.142], [0.492, 3.072, 4.528]]}}, "structure_relaxed_by_dft": {"cubic_cell_side_angstrom": 10.413, "positions_angstrom": {"Al": [[2.23, 5.067, 5.834], [7.559, 4.287, 7.189], [2.627, 0.078, 8.985], [3.771, 7.819, 10.244], [6.021, 2.06, 9.843], [5.235, 5.643, 5.988], [8.191, 1.764, 5.417], [8.901, 7.113, 2.716], [10.244, 8.764, 4.255], [9.131, 7.194, 6.079], [5.064, 0.579, 7.082], [7.417, 9.502, 6.856], [0.19, 8.834, 8.918]], "Hf": [[2.743, 2.675, 10.226], [0.112, 0.33, 6.555], [4.478, 10.369, 1.602], [0.216, 4.043, 7.741], [9.883, 1.826, 9.926], [5.975, 8.232, 4.598], [8.306, 10.272, 2.552], [1.006, 9.784, 1.39], [4.033, 3.214, 7.251], [3.473, 3.607, 3.404], [6.806, 7.344, 0.487], [0.43, 4.464, 1.494], [3.262, 0.542, 4.401]], "N": [[6.371, 3.839, 10.22], [8.942, 5.57, 7.047], [5.75, 4.778, 7.589], [4.555, 1.904, 3.204], [3.901, 4.444, 5.397], [8.01, 5.988, 9.799], [6.253, 6.098, 4.536]], "O": [[2.426, 3.469, 1.611], [3.135, 9.552, 0.062], [2.941, 1.754, 8.387], [0.631, 4.354, 5.538], [10.209, 8.713, 6.071], [9.347, 7.834, 8.254], [7.342, 8.464, 3.079], [7.579, 8.047, 5.961], [9.898, 6.081, 1.732], [2.608, 0.227, 2.405], [6.501, 0.932, 1.772], [8.401, 0.494, 6.636], [8.557, 3.583, 8.658], [7.216, 6.13, 2.055], [9.768, 0.688, 1.324], [3.761, 7.294, 3.821], [4.926, 7.365, 6.492], [9.494, 7.072, 4.348], [2.208, 4.233, 7.428], [1.987, 6.761, 5.808], [1.532, 8.57, 3.756], [4.108, 1.565, 5.989], [2.008, 2.56, 4.242], [7.376, 3.152, 5.949], [7.622, 1.219, 9.876], [9.927, 2.13, 5.364], [2.986, 6.973, 1.158], [0.21, 5.614, 9.034], [2.123, 5.392, 3.124], [6.945, 9.368, 8.54], [3.938, 4.069, 9.331], [3.214, 8.954, 5.8], [1.411, 0.925, 10.299], [7.877, 9.109, 0.518], [5.214, 8.555, 0.819], [9.475, 10.242, 9.117], [3.233, 7.543, 8.539], [4.649, 5.274, 2.47], [10.266, 3.474, 3.082], [1.536, 0.39, 5.304], [0.089, 1.986, 7.944], [4.489, 1.536, 0.236], [9.399, 10.322, 4.208], [4.118, 9.797, 7.969], [7.377, 1.344, 3.916], [5.592, 1.881, 8.12], [9.043, 3.537, 0.695], [0.748, 8.448, 0.049], [5.945, 9.941, 6.0], [6.586, 3.665, 2.953], [5.221, 6.406, 9.944], [4.765, 9.656, 3.574], [0.837, 3.423, 9.961], [9.802, 8.715, 2.393], [1.344, 9.77, 7.993]], "Si": [[7.924, 10.055, 9.607], [7.99, 4.292, 10.102], [3.317, 6.323, 2.551], [2.523, 7.854, 4.784], [5.375, 4.889, 9.283], [9.198, 6.27, 8.623], [6.212, 2.053, 2.998], [3.824, 8.314, 7.264], [6.25, 5.261, 3.107], [0.468, 3.094, 4.5]]}}, "run_times": ["melt and quench on the learned potential PET-MAD-S 1.6 (with VASP's single points, to correct its pressure), 6 runs (98 to 101 atoms): 2,721 to 6,570 s each on 4 vCPUs (AMD EPYC, Intel Xeon).", "r²SCAN+rVV10 relaxation in VASP, 6 runs (98 to 101 atoms): 198 to 379 s each on 16 vCPUs (AMD EPYC, Intel Xeon).", "r²SCAN response to a field in VASP, 4 runs (98 to 101 atoms): 605 to 1,036 s each on 16 vCPUs (AMD EPYC, Intel Xeon).", "r²SCAN+rVV10 force constants in VASP, 4 runs (98 to 101 atoms): 412 to 756 s each on 16 vCPUs (AMD EPYC, Intel Xeon).", "r²SCAN+rVV10 elastic constants in VASP, 6 runs (98 to 101 atoms): 625 to 1,147 s each on 16 vCPUs (AMD EPYC, Intel Xeon).", "HSE06 levels in VASP, 4 runs (98 to 101 atoms): 93 to 172 s each on 16 vCPUs (AMD EPYC, Intel Xeon).", "r²SCAN optical spectrum in VASP, 4 runs (98 to 101 atoms): 305 to 622 s each on 16 vCPUs (AMD EPYC, Intel Xeon)."]}